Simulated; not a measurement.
{"formula": "MgMnRh2", "space_group": "P4/mmm", "property": "magnetocrystalline anisotropy and orbital moments", "method": {"name": "r²SCAN with spin–orbit coupling, in the projected form, by second variation, summed by tetrahedra", "program": "dft", "known_error": "On 20 ferromagnetic metals in our tests, given their measured structures and orders, it had the measured easy direction for 16 and the anisotropy constant within a factor of two for 10, but another order can reverse its sign. r²SCAN has no unique form for spins that can tilt. On 60 random magnets with small cells, in the DFT code but with smearing, older PAW data and coarser k-meshes, the spin–orbit part in its multicollinear form, which we trust less, differed from the projected form's by a median of 21%, and had the other sign for 6. In the projected form, second variation came within 10% of self-consistent runs for 56 of the 58 of those that had both."}, "notes": ["In the calculated order, spins are opposed in half of the Mn–Mn pairs at 3.05 Å and in half at 4.31 Å. The real crystal's pattern can be another.", "The anisotropy is for 0 K, and includes the dipolar energy. We haven't tested the orbital moments against measurements.", "The remaining notes are on the crystal's structure and ground state.", "r²SCAN can give a metal moments that are too large, or that the real one lacks, and can choose the wrong order."], "caution": "The crystal's structure or ground state is in some doubt; see the notes after the results.", "structure": {"cell": {"a": 3.051, "c": 6.135}, "sites": [["Mg", "1a", 0, 0, 0], ["Mn", "1b", 0, 0, 0.5], ["Rh", "2h", 0.5, 0.5, 0.2599]], "relaxed_in": "r²SCAN", "starting_structure": "a calculated one from the Open Quantum Materials Database"}, "values": {"anisotropy_constant_MJ_per_m3": 0.098, "anisotropy_energy_meV_per_magnetic_atom": 0.035, "easy_axis": "c", "hard_axis": "[110]", "direction_is_clear_of_the_k_point_error": true, "orbital_moments_μB": {"spins along c": {"Mn": 0.021, "Rh": 0.01}, "spins along [1 −1 0]": {"Mn": 0.019, "Rh": 0.004}}}, "ground_state": {"method": "r²SCAN", "program": "dft", "energy_above_hull_meV_per_atom": 0, "magnetic_order": "antiferromagnetic"}, "notes_on_the_results": {"notes": ["Spin–orbit coupling is added to the collinear state by second variation. In r²SCAN the spin moments within atomic spheres are Mn ±3.79, Rh ±0.19 μB.", "The easiest direction is c. Spins along [1 −1 0] cost 0.035 meV per magnetic atom more, and along [110], the hardest, 0.579. The barrier between the first two is K = 0.098 MJ/m³, to within about 0.024 from the k-points and how they are summed. The order has less symmetry than the crystal, and this is for the domain whose spins are reversed by the shortest step along [1 −1 0] and kept by that along [110].", "In meV per magnetic atom, the energy along [1 −1 0] less that along c is made of +0.0175 from spin–orbit coupling in second variation with smearing, −0.0168 from removing the smearing and +0.0342 from the dipolar fields between the atoms (without a sample's shape). Half the change in each element's spin–orbit energy is Mg +0.0001, Mn −0.0072, Rh −0.0030. That splits what two elements cause together equally between them, and would add up to the first part if second order were exact. Here the shares add up to −0.0101, which is far from it, so they are at best a rough guide to which element causes the anisotropy.", "Orbital moments are means over a site's atoms, projected on orthogonalised (Löwdin) atomic orbitals, in second variation, and positive where parallel to the atom's spin.", "The dipolar part is summed over the spin density of the run without spin–orbit coupling. It leaves out each atom's field on itself, taking an atom to be all the points that lie nearest to it. With touching spheres as the atoms, it would be +0.0346 meV per magnetic atom, in place of +0.0342.", "In its projected form, r²SCAN sees the spin density only along the direction that is being tested, so a tilt of the spins away from that direction has no exchange field.", "The finest k-mesh has 6,075 points. The directions' energies are summed on it by tetrahedra, which have no smearing but converge more slowly with the k-mesh. The density, the spin and orbital moments and the elements' shares have a Gaussian smearing of 0.1 eV. The PAW data and the cutoff, of 528 eV, are the defaults of the DFT code.", "The remaining notes are on the crystal's structure and ground state.", "In its magnetic order, a distortion shifts atoms by up to 0.02 Å, which is averaged out in the structure that is given."]}, "run_times": {"this_property": ["r²SCAN single point (16 atoms, 225 k-points, spin-polarised): 30 s on 8 vCPUs (Intel Xeon).", "NumPy and SciPy, dipolar sum over the spin density: 6 s on 8 vCPUs (Intel Xeon).", "r²SCAN single point with force-theorem magnetic anisotropy, continued from the converged state, 2 runs (16 atoms, 225 k-points, spin-polarised): 8.1 min (1,800-point k-mesh for the non-self-consistent bands) and 21 min (6,075-point k-mesh for the non-self-consistent bands) on 8 vCPUs (Intel Xeon).", "Together these used 3.9 vCPU-hours."]}}